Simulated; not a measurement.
{"material": "amorphous Sb₁₆Se₈₄", "family": "selector and phase-change alloys", "design": {"base": "Se", "second": "Sb", "second_percent": 16, "third": null, "third_percent": 0, "fourth": null, "fourth_percent": 0}, "nominal_atomic_percent": {"Sb": 16.0, "Se": 84.0}, "method": "One cell of this glass. A learned potential (a NEP) made a melt of about 100 atoms at 1400 K. The DFT code then cooled it on r²SCAN+rVV10's own forces, from 1200 to 300 K at 14 K/ps under 0.3 GPa, at Γ, with large-core PAW datasets, a cutoff of 300 eV, a smearing of 0.15 eV, steps of 10 fs and a loose convergence of the electrons. It then relaxed the atoms and the volume at 0 K, with its usual datasets. One cell's values scatter about the glass's. The load was chosen to bring six trial glasses near their measured densities when a learned potential cooled them. So fast a quench leaves more disorder than a real glass has, and the composition may really crystallise or unmix. The DFT code calculated the cells in r²SCAN+rVV10 at Γ, without spin. A cell counts as relaxed if no force is over 0.15 eV/Å. A learned potential proposes how the ions follow a strain or a field, and directions in which it slides are pinned. That can leave one cell's modulus a fifth too high. The moduli are Voigt's averages, an upper bound. Neighbours are counted within 0.4 Å of the sum of their covalent radii but not across four-membered rings, and their means are over the atoms. The mean bond length averages each kind of bond's median. The formation energy is from the elements' crystals, in the same build and at the same cutoff but on their own k-meshes, with no correction. The electrons' responses are plain r²SCAN's. ε∞ and the Born charges are by perturbation theory, on a shifted 2×2×2 mesh. The spectrum is the DFT code's, of independent electrons on a 2×2×2 mesh, with the empty bands raised by HSE06's shift. Tauc's line is fitted where α is 100,000 to 400,000 per cm. The index is at 1550 nm, from that spectrum alone. The index leaves out the defects' absorption, below the Tauc gap or under 0.25 eV in r²SCAN. From that cut up to the foot of the range of Tauc's fit, or to 0.2 eV above the cut if that is higher, ε₂ is capped by a curve of Tauc's form, (1 − cut/E)², which is scaled to meet the spectrum there, so that ε₂ falls to zero with no step. That shape is a choice. The cut, and the share of ε₂ that the cap keeps, are the whole glass's. A nearly gapless cell's index can be a fifth from the others'. In plain r²SCAN this cell's gap is 1.25 eV at Γ, but 1.12 eV on the spectrum's mesh, so a gap at Γ overstates its band gap.", "check_against_measurements": "None of these values has been checked against measurements.", "atoms_in_the_cell": {"Sb": 16, "Se": 84}, "density_g_per_cm3": 4.644, "youngs_modulus_gpa": null, "mean_coordination": 2.18, "mean_bond_length_angstrom": 2.481, "formation_energy_ev_per_atom": -0.024, "static_dielectric_constant": 12.902, "refractive_index": 2.848, "tauc_gap_ev": 1.52, "bulk_modulus_gpa": null, "shear_modulus_gpa": null, "electronic_dielectric_constant": 8.352, "hse06_gap_between_levels_at_gamma_ev": 1.758, "failures": [], "structure_relaxed_by_dft": {"cubic_cell_side_angstrom": 14.531, "positions_angstrom": {"Sb": [[2.996, 14.163, 4.446], [6.493, 2.026, 5.848], [9.13, 13.27, 4.462], [7.927, 13.458, 8.168], [6.034, 5.939, 8.893], [1.972, 7.587, 0.312], [12.955, 14.229, 8.784], [14.411, 8.835, 7.49], [5.229, 6.583, 12.381], [10.604, 5.651, 12.155], [1.824, 12.928, 8.12], [12.832, 11.247, 3.953], [14.024, 5.128, 3.857], [13.428, 0.703, 4.554], [1.888, 8.427, 4.047], [8.262, 5.93, 3.581]], "Se": [[4.994, 10.7, 2.372], [10.665, 2.711, 6.304], [0.645, 14.342, 10.059], [5.542, 9.138, 0.655], [4.202, 12.019, 11.509], [2.29, 0.564, 6.764], [9.507, 1.229, 10.43], [4.373, 7.236, 6.127], [4.952, 13.685, 10.034], [0.596, 6.446, 8.204], [11.33, 5.404, 1.318], [7.502, 11.895, 14.419], [0.999, 3.355, 10.836], [0.69, 12.56, 13.587], [6.423, 13.96, 6.092], [5.431, 2.452, 2.844], [10.898, 4.122, 4.374], [14.384, 3.095, 7.396], [8.164, 3.489, 13.286], [0.677, 13.948, 3.214], [1.194, 9.599, 11.525], [12.668, 10.548, 1.395], [8.436, 7.232, 8.89], [6.012, 10.476, 11.32], [11.428, 12.498, 10.074], [6.701, 7.715, 6.033], [11.335, 2.778, 10.082], [2.52, 0.617, 12.616], [14.139, 3.157, 12.81], [12.48, 1.943, 2.41], [6.19, 4.554, 11.059], [9.956, 2.692, 0.062], [9.525, 0.392, 0.247], [13.965, 8.328, 4.968], [3.71, 3.863, 7.893], [4.928, 2.961, 0.533], [9.307, 6.629, 1.267], [14.055, 10.609, 12.759], [1.832, 5.939, 3.061], [4.546, 13.897, 0.959], [7.769, 11.836, 12.069], [2.389, 11.419, 5.517], [11.897, 8.411, 8.019], [13.683, 6.741, 13.363], [8.512, 3.014, 7.215], [14.129, 3.49, 1.81], [12.93, 1.19, 12.569], [10.419, 13.986, 11.626], [1.183, 9.667, 1.912], [4.499, 7.625, 10.101], [8.711, 8.709, 10.679], [3.229, 11.91, 1.483], [8.622, 7.328, 12.576], [5.252, 10.673, 8.063], [3.351, 2.377, 3.923], [8.914, 10.274, 0.759], [10.616, 10.067, 4.765], [10.049, 4.765, 9.747], [10.877, 11.646, 0.412], [6.623, 4.577, 0.217], [5.624, 2.47, 8.289], [10.149, 13.575, 6.81], [3.0, 9.291, 13.071], [13.593, 14.085, 14.22], [13.246, 5.079, 7.612], [4.341, 7.281, 1.472], [10.969, 10.379, 7.09], [11.561, 13.473, 3.33], [7.231, 8.292, 3.816], [0.585, 3.016, 5.1], [12.758, 7.264, 0.936], [7.759, 0.472, 1.802], [1.604, 5.552, 11.229], [8.903, 1.247, 3.728], [5.946, 0.675, 11.523], [3.955, 4.891, 5.807], [4.092, 2.14, 11.759], [13.952, 12.431, 7.163], [7.551, 10.902, 7.683], [12.287, 7.589, 11.649], [4.529, 10.5, 5.766], [3.016, 5.277, 13.144], [10.365, 6.329, 5.041], [2.72, 0.706, 0.424]]}}, "notes_on_the_results": {"why_null": "Values of youngs_modulus_gpa, bulk_modulus_gpa and shear_modulus_gpa that aren't known to be sound are left out."}, "run_times": ["melt and quench on a learned NEP in LAMMPS, and an anneal on PET-MAD-S 1.6, of which only 4 hot melts are used here, 6 runs (100 atoms): 1,020 to 1,076 s each on 4 vCPUs (AMD EPYC).", "r²SCAN+rVV10 dynamics in the DFT code, for one of a quench's four stages, 16 runs (100 atoms): 153 to 229 s each on one H200.", "r²SCAN+rVV10 relaxation, 4 runs (100 atoms): 90 to 277 s each on 8 vCPUs (AMD EPYC).", "r²SCAN optical spectrum and HSE06 levels in the DFT code, 4 runs (100 atoms): 179 to 197 s each on 16 vCPUs (AMD EPYC).", "r²SCAN+rVV10 elastic constants in the DFT code, with the ions' moves proposed by the learned potential PET-MAD-S 1.6, 4 runs (100 atoms): 217 to 508 s each on 16 vCPUs (AMD EPYC, Intel Xeon).", "r²SCAN response to a field in the DFT code, 4 runs (100 atoms): 394 to 885 s each on 16 vCPUs (AMD EPYC, Intel Xeon).", "r²SCAN+rVV10 force constants in the DFT code, along moves proposed by the learned potential PET-MAD-S 1.6, 4 runs (100 atoms): 143 to 340 s each on 16 vCPUs (AMD EPYC, Intel Xeon)."]}